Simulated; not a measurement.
{"formula": "C5H6BiCl4N", "space_group": "Cc", "property": "spontaneous polarisation and its reversal", "method": {"name": "r²SCAN+rVV10, with a search for a non-polar structure from which the Berry phase could be followed, at 0 K", "program": "The DFT code, with our own scripts for that search", "known_error": "The search can miss a real ferroelectric, as in our tests it did NaNO₂, which reverses by turning its groups."}, "notes": ["The values leave out spin–orbit coupling.", "The remaining notes are on the crystal's structure and ground state.", "Without spin–orbit coupling, the gap in r²SCAN+rVV10 of a compound of Pb, Bi or Po can be far wider than the real one, as it is in PbTe and Bi₂Te₃.", "With spin–orbit coupling a gap in r²SCAN+rVV10 is usually too narrow, so it needn't be nearer the real one than the gap without."], "values": {"spontaneous_polarisation_μC_per_cm2": null, "switching_barrier_upper_bound_meV_per_atom": null, "polar_well_depth_upper_bound_meV_per_atom": null, "ideal_switching_field_upper_bound_MV_per_cm": null}, "structure": {"cell": {"a": 12.551, "b": 13.018, "c": 7.13, "beta": 118.15}, "sites": [["N", "4a", 0.0232, 0.1662, 0.001], ["H", "4a", 0.062, 0.2362, 0.0077], ["H", "4a", 0.0898, 0.0829, 0.5381], ["H", "4a", 0.1803, 0.0917, 0.0552], ["H", "4a", 0.2606, 0.4292, 0.4264], ["H", "4a", 0.3658, 0.2614, 0.4535], ["H", "4a", 0.3745, 0.4076, 0.9662], ["Bi", "4a", 0.4702, 0.0855, 0.9918], ["C", "4a", 0.037, 0.014, 0.5176], ["C", "4a", 0.0887, 0.0808, 0.028], ["C", "4a", 0.353, 0.4283, 0.454], ["C", "4a", 0.4085, 0.3352, 0.4675], ["C", "4a", 0.4174, 0.4814, 0.9776], ["Cl", "4a", 0.1032, 0.4098, 0.9302], ["Cl", "4a", 0.1093, 0.2832, 0.4515], ["Cl", "4a", 0.3275, 0.0729, 0.56], ["Cl", "4a", 0.3263, 0.2183, 0.0091]], "relaxed_in": "r²SCAN+rVV10", "starting_structure": "a measured one from the Crystallography Open Database"}, "ground_state": {"method": "r²SCAN+rVV10", "program": "dft", "energy_above_hull_meV_per_atom": 129, "magnetic_order": "none"}, "notes_on_the_results": {"notes": ["No polarisation is given. It would be the change from a non-polar structure that lies halfway between the crystal and a copy with its whole polarisation reversed. No such structure was found in the crystal's own cell that the atoms could reach by moving directly, without colliding, by up to 1.2 Å each and 0.56 Å as a root mean square. A non-polar structure that leads to no such copy may still lie within those distances. Routes that move the atoms far, as a large turn of a group does, or that shear the cell much, as sliding layers do, aren't tried."]}}